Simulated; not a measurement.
{"formula": "Zn4B6O13", "space_group": "I-43m", "property": "point defect", "of": {"defect": "interstitial H"}, "method": {"name": "r²SCAN supercell at one k-point, searched from several starting structures in PBEsol, corrected for its size, and set against HSE06's band edges", "program": "VASP 6.6.1, with our DFT code for the band edges and the permittivity, and pydefect 0.10.1 for the correction", "known_error": "Hydrogen's levels were 0.07 eV from measured ones on average in eight semiconductors, though in wide gaps it came out deep where a shallow state is also seen; formation energies were 0.5 eV off for Schottky and Frenkel pairs, nearly all in halides, and a like calculation of neutral oxygen vacancies was 0.8 eV off."}, "notes": ["Charges from +1 to −1 were calculated, in a supercell of 92 atoms whose images lie 10.6 Å apart. There, at one mean-value k-point, away from Γ, VASP relaxed twelve defect structures with PBEsol, and then, with r²SCAN, the best at each charge that the defect held. A relaxation stops, often at its first step in the second functional, once it is predicted to gain under 4 meV more in the first or 8 meV in the second, and that gain is counted. One that runs out of steps may have up to 50 meV left. The size correction (after Kumagai and Oba) uses a static permittivity of 7.3.", "Only its likeliest places were calculated, so a lower one may have been missed. Only the nearest neighbours are listed, so longer bonds may be left out. HSE06 often makes so wide a gap too narrow, by a few tenths of an eV or, in the widest, by over 2 eV, so levels may lie further from one edge or both than is given, and one just inside the true gap may be missed. The edges' error also passes into the formation energies of charged states, and of those with a shallow or localised carrier.", "The remaining notes are on the crystal's structure and ground state.", "The gap in r²SCAN is typically 20 to 30% too narrow, by our tests."], "structure": {"cell": {"a": 7.462}, "sites": [["Zn", "8c", 0.1527, 0.1527, 0.1527], ["B", "12d", 0.25, 0.5, 0], ["O", "2a", 0, 0, 0], ["O", "24g", 0.14, 0.14, 0.4151]], "relaxed_in": "r²SCAN", "starting_structure": "a measured one from the Crystallography Open Database"}, "values": {"host_band_gap_eV": 5.48, "stable_charges": [1, -1], "transition_levels": [{"charges": "+1/-1", "above_valence_band_eV": 4.08, "below_conduction_band_eV": 1.4}], "formation_energy_with_fermi_level_at_valence_band_top_eV": {"+1": -1.64, "0": 3.16, "-1": 6.51}, "formation_energy_with_fermi_level_in_mid_gap_eV": 1.1, "growth_for_these_energies": {"favours_the_defect": "most", "chemical_potentials_from_elements_at_0_K_eV": {"H": -0.71}, "in_equilibrium_with": ["H₂ gas at 1000 K and 1 bar"]}}, "ground_state": {"method": "r²SCAN", "program": "our DFT code", "energy_above_hull_meV_per_atom": 0, "magnetic_order": "none"}, "notes_on_the_results": {"notes": ["Aligned by the mean electrostatic potential, HSE06's valence-band top lies 0.92 eV below r²SCAN's, and its conduction-band bottom 0.46 eV above r²SCAN's, whose gap is 4.10 eV with the supercell's settings. Unless it is said below, a deep level stays put while those edges move, so its depth changes by that edge's shift.", "The level (+1/−1) takes more than one electron at once (negative U), and there the charge 0 lies 0.72 eV higher.", "At a charge of +1, it has 1 O at 1.08 Å. At a charge of −1, it has 2 Zn at 1.78 Å and 1 O at 2.16 Å.", "H₂ is taken as no richer than at 1000 K and 1 bar, and all else is at 0 K. Steam and hydrogen's other gaseous compounds are counted only as solids at 0 K, so in a crystal that hydrogen reduces easily the true formation energy is higher. With the Fermi level less than 1.64 eV above the valence-band top its energy is below zero, so it would form until it had pushed the Fermi level back."]}, "run_times": {"this_property": ["Our DFT code, r²SCAN single point (23 atoms, 4×4×4 k-mesh): 10 s on 4 vCPUs (AMD EPYC).", "Our DFT code, HSE06 single point with band energies (23 atoms, 3×3×3 k-mesh, bands at 1 k-point): 18 s on 16 vCPUs (AMD EPYC).", "Our DFT code, r²SCAN single point with band energies (23 atoms, 5×5×5 k-mesh, bands at 4 k-points): 12 s on 4 vCPUs (AMD EPYC).", "Our DFT code, r²SCAN DFPT Γ-point phonons, permittivity and Born charges with their ground state (23 atoms, 4×4×4 k-mesh, further k-points of its own for the field's response): 81 s on 4 vCPUs (AMD EPYC 9R45).", "pydefect, finite-size charge corrections, 19 runs: 1 to 4 s each on 4 vCPUs (AMD EPYC), summing to 43 s.", "Its runs, timed or not, include those on the perfect crystal, and any on an element, but not those behind its hull of competing phases."]}}